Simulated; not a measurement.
{"formula": "DyCrO4", "space_group": "I4_122", "property": "relaxed structure and formation energy", "method": {"name": "r²SCAN+U (U = 1 eV on Cr)", "program": "our DFT code", "known_error": "On oxides and halides with a U in our tests, it missed measured formation enthalpies by 0.03 eV per atom and volumes by 1% on average. Its competing phases and elements may have used any of our builds. Put on one zero, their energies agreed within 0.13 meV per atom in nine of ten, but about one magnetic run in fifty ended in another state."}, "notes": ["A learned potential took the relaxation's first steps, and DFT finished it. No distortion of lower symmetry was looked for, except any that an order of spins or orbitals brings, so the crystal may be unstable against one.", "The hull is built from a list of measured and predicted phases of these elements, in the same method. Most of those were relaxed by a learned potential and then loosely by DFT, which in a few left the potential's cell as it was.", "The energies of the metals with a U, and of O₂, F₂ and Cl₂, each have a shift that is fitted to measured formation enthalpies.", "The formation energy is relative to hcp Dy (taken without spin, though weak 5d moments would lower that metal by about 20 meV per atom in r²SCAN with 4f frozen), Cr's fitted energy and O₂'s fitted energy.", "Dy is calculated as trivalent, with its 4f electrons held in the core, so their moment and levels are left out. Its PAW file is pslibrary's, regenerated with an added f projector that was set by agreement with VASP.", "Holding 4f in the core leaves false steps in formation energy from one lanthanide to the next. In our tests against measurement, and relative to La₂O₃, the sesquioxides in plain r²SCAN are bound too weakly by 0.4 eV for each Pr, 0.25 for Nd and 0.1 for Sm, and too strongly by up to 0.1 for Tb to Er and 0.2 for Tm. Gd's and Lu's, with 4f in the valence, are 0.15 and 0.2 too weak on that scale. The steps are smaller in alloys. The energy above the hull mostly cancels these steps. A frozen 4f shell overstates the lanthanides' contraction. In our r²SCAN tests against measured cells, insulators' volumes were typically 2% too large with Pr or Nd and 1 to 2% too small with Dy to Tm, against 0.5% too large with Y, La or Lu.", "r²SCAN+U can choose the wrong magnetic order, or give one to a crystal that really has none.", "With a U, an order of the d orbitals can distort a crystal far more than it really does."], "caution": "Some of these results are doubtful; see the notes after them.", "values": {"formation_energy_eV_per_atom": -2.815, "energy_above_hull_meV_per_atom": 0, "band_gap_eV": 0.39, "gap_is_direct": false, "least_direct_gap_eV": 0.62, "density_g_per_cm3": 5.88, "volume_Å3_per_atom": 13.11, "magnetic_order_without_4f_moments": "ferromagnetic", "kind_of_order_is_decided_in_this_method": true, "net_moment_without_4f_moments_μB_per_formula_unit": 1.0, "dimensions_of_bonding": 3, "is_polar": false, "nearest_neighbours_Å": {"Cr–O": 1.69, "Dy–O": 2.3}, "neighbours": {"Dy": "8 O (4 at 2.30 and 4 at 2.41 Å)", "Cr": "4 O at 1.69 Å [CrO₄ tetrahedron, angles 100 to 116°]", "O": "1 Cr at 1.69 Å and 2 Dy at 2.30 and 2.41 Å"}, "shortest_distances_of_other_pairs_Å": {"Dy–Cr": 3.12, "Dy–Dy": 3.88, "Cr–Cr": 3.88}, "lowest_mixture_of_other_formulas": [{"formula": "Dy2Cr3O12", "space_group": "Fddd", "share_of_atoms": 0.472, "formation_energy_eV_per_atom": -2.416, "structure_is_by_analogy": true}, {"formula": "DyCrO3", "space_group": "Pnma", "share_of_atoms": 0.278, "formation_energy_eV_per_atom": -3.259, "structure_is_from": "the Materials Project"}, {"formula": "Dy2CrO6", "space_group": "C2/c", "share_of_atoms": 0.25, "formation_energy_eV_per_atom": -3.022, "structure_is_by_analogy": true}], "energy_above_that_mixture_meV_per_atom": -14}, "measured": ["Measured at an unlisted temperature, in space group I4_1/amd: a = 7.143 Å and c = 6.274 Å (Comptes Rendus Hebdomadaires des Seances de l'Academie des Sciences 259, 411, 1964; COD 1008138). The relaxed volume is 1.7% smaller. The relaxed crystal is less symmetric than the measured one: its cell's shape differs by strains of up to 0.1%, and its atoms are displaced by up to 0.05 Å.", "Measured on DyCrO4 (I41/amd): volume 13.34 Å³/atom (diffraction)."], "structure": {"cell": {"a": 7.106, "c": 6.232}, "sites": [["Dy", "4a", 0, 0, 0], ["Cr", "4b", 0, 0, 0.5], ["O", "16g", 0.005, 0.6829, 0.9243]], "relaxed_in": "r²SCAN+U (U = 1 eV on Cr)", "before_relaxation": {"source": "a measured one from the Crystallography Open Database", "space_group": "I4_1/amd", "origin_choice": 2, "cell": {"a": 7.143, "c": 6.274}, "sites": [["Dy", "4a", 0, 0.75, 0.125], ["Cr", "4b", 0, 0.25, 0.375], ["O", "16h", 0, 0.068, 0.207]]}}, "notes_on_the_results": {"notes": ["The crystal's structure is within 0.1 Å of space group I4_1/amd.", "The crystal's relaxation began in space group I4_1/amd with 12 atoms in the primitive cell, and didn't keep that symmetry.", "Through its 8 O, Dy shares edges with 4 Dy and 2 Cr, and corners with 4 Cr. Through its 4 O, Cr shares edges with 2 Dy, and corners with 4 Dy.", "Another structure of this formula, in space group I4_1/amd too but with its atoms arranged differently, lies 6 meV per atom above the crystal.", "Occupations of the d shells' natural orbitals, out of 1 for each spin, with U = 1 eV on Cr: Cr, majority 0.95, 0.45, 0.43, 0.40, 0.38 and minority 0.38, 0.36 × 2, 0.32, 0.25.", "The electrons with a U may settle in several states, and this is the lowest that a search found in this cell. The orbitals with a U have less symmetry than the starting structure, and the atoms were free to follow.", "The band gap is indirect, from a point near k = (0.48, 0.48, 0.44) to a point near k = (0.22, 0.22, 0). Both edges of the gap belong to the majority spin. The least direct gap within one spin lies at a point near k = (0.33, 0.33, 0.22). Here k is in the reciprocal axes of the conventional cell.", "In our tests on oxides of tetravalent or pentavalent Cr, so narrow a gap in r²SCAN with a U was typically a quarter of HSE06's. So it may be several times too narrow, though the only one that we could set against measurement was too wide."]}, "run_times": {"relaxation_and_ground_state": ["Our DFT code, r²SCAN+U single point, 16 runs: from 6 s (12 atoms, 5×5×5 k-mesh, light settings) to 52 s (24 atoms, 54 k-points, spin-polarised, light settings) on 4 vCPUs (AMD EPYC), summing to 5.4 min.", "Our DFT code, r²SCAN+U single point, 7 runs (spin-polarised, light settings): from 17 s (24 atoms, 64 k-points) to 45 s (48 atoms, 32 k-points) on 16 vCPUs (AMD EPYC), summing to 3.4 min.", "Our DFT code, r²SCAN+U search for the lowest filling of the orbitals, 3 runs (12 atoms, 3×3×3 k-mesh, spin-polarised, light settings): 10 to 87 s each on 4 vCPUs (AMD EPYC), summing to 2.8 min.", "Our DFT code, r²SCAN+U relaxation, 6 runs (spin-polarised): from 12 s (12 atoms, 5×5×5 k-mesh, 3 steps) to 1.7 min (48 atoms, 64 k-points, 3 steps) on 16 vCPUs (AMD EPYC), summing to 3.9 min.", "Our DFT code, r²SCAN+U single point with band energies, 2 runs (12 atoms, 256 k-points, spin-polarised): 13 s (bands at 40 k-points) and 16 s (bands at 96 k-points) on 16 vCPUs (AMD EPYC).", "Together these used 2.6 vCPU-hours."]}}